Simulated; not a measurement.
{"formula": "B8P4Br6", "space_group": "P-1", "property": "orbital make-up of the electronic states", "method": {"name": "r²SCAN+rVV10, with Löwdin's projections of the states", "program": "our DFT code", "known_error": "In our tests on 61 crystals, our DFT code and VASP agreed within 0.05 eV on a centre and 1 point on a share nine times in ten, but another choice of orbitals often changes a share by 10 to 60% of itself, and typically moves a centre by 0.1 eV, or by 0.3 for an early metal's d and 0.7 for a metal's p."}, "notes": ["Our DFT code projects the states on free atoms' orbitals, made orthogonal by Löwdin's method, and our own script averages over energy, so counts and shares are approximate.", "A shell's centre is the mean energy of the middle 80% of its filled states, over all its element's atoms, and its marks are the means around their 10% and 90% points. Its count includes its share of the bonds, so a formally empty shell has one too.", "Energies are from the valence-band top, and states are counted down to −17 eV. A shell may have gaps between its marks, so its centre is a mean and needn't be a level. Weight in a distant band can pull a mark far out, and the centre too.", "The shares of the highest filled and the lowest empty state are means over any states that are degenerate with them. Those within 0.3 eV can differ, since a flatter band nearby can outweigh that state.", "The rest of the states lies in shells that aren't named, such as most elements' outer s, or in no orbital, as between the atoms.", "These states are calculated without spin–orbit coupling, which would split Br 4p.", "The remaining notes are on the crystal's structure and ground state.", "In a crystal of molecules, the gap in r²SCAN+rVV10 was typically 35 to 45% narrower than by G₀W₀ in our tests."], "structure": {"cell": {"a": 7.101, "b": 7.141, "c": 8.511, "alpha": 96.83, "beta": 95.92, "gamma": 95.03}, "sites": [["B", "2i", 0.0379, 0.0583, 0.0887], ["B", "2i", 0.1528, 0.2421, 0.3594], ["B", "2i", 0.1676, 0.0147, 0.2634], ["B", "2i", 0.2415, 0.2021, 0.1757], ["P", "2i", 0.0023, 0.3277, 0.1711], ["P", "2i", 0.0972, 0.9208, 0.7144], ["Br", "2i", 0.2464, 0.3782, 0.5635], ["Br", "2i", 0.2879, 0.8006, 0.3242], ["Br", "2i", 0.471, 0.2819, 0.0922]], "relaxed_in": "r²SCAN+rVV10", "starting_structure": "a calculated one from the Open Quantum Materials Database"}, "values": {"filled_shells": {"B 2p": {"electrons_per_atom": 2.3, "centre_eV": null, "lower_mark_eV": null, "upper_mark_eV": -1.2}, "P 3p": {"electrons_per_atom": 3.0, "centre_eV": null, "lower_mark_eV": null, "upper_mark_eV": -0.7}, "Br 4p": {"electrons_per_atom": 5.2, "centre_eV": -2.09, "lower_mark_eV": -4.8, "upper_mark_eV": -0.5}}, "shares_within_0.3_eV_of_the_valence_band_top_percent": {"Br 4p": 63, "B 2p": 19, "P 3p": 14, "the rest": 4}, "shares_within_0.3_eV_of_the_conduction_band_bottom_percent": {"P 3p": 63, "B 2p": 25, "Br 4p": 4, "the rest": 8}, "shares_of_the_highest_filled_state_percent": {"Br 4p": 59, "B 2p": 23, "P 3p": 14, "the rest": 4}, "shares_of_the_lowest_empty_state_percent": {"P 3p": 69, "B 2p": 21, "Br 4p": 2, "the rest": 8}}, "ground_state": {"method": "r²SCAN+rVV10", "program": "our DFT code", "energy_above_hull_meV_per_atom": 294, "magnetic_order": "none"}, "notes_on_the_results": {"notes": ["Part of B 2p lies far down, among the s bands, which pull its lower mark down to −13.6 eV, and can pull its centre too, which comes out at −5.15 eV, so neither is given as a value.", "Part of P 3p lies far down, among the s bands, which pull its lower mark down to −9.0 eV, and can pull its centre too, which comes out at −2.90 eV, so neither is given as a value."]}, "run_times": {"this_property": ["Our DFT code, r²SCAN+rVV10 single point with density of states (18 atoms, 48 k-points, 448-point k-mesh for the density of states): 50 s on 16 vCPUs (Intel Xeon)."]}}